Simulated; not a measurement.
{"material": "amorphous Ni₅₆Co₂₉Si₁₅", "nominal_atomic_percent": {"Co": 29.0, "Ni": 56.0, "Si": 15.0}, "how_its_cells_were_made": "The learned potential PET-OMat-S 1.0 cooled 6 melts of about 100 atoms (starting temperature 1800 to 2100 K) at 19 to 59 K/ps, with its pressure corrected to DFT's, to 45% of their starting temperature, and then to 300 K in a few ps. VASP, in r²SCAN at one k-point, with collinear spin from a ferromagnetic start, then relaxed each glass's atoms and volume at 0 K. So fast a quench leaves more disorder than a real glass has, and the composition may really crystallise or unmix.", "cell": "Number 1 of 5. One cell's values scatter about the glass's.", "atoms_in_the_cell": {"Co": 28, "Ni": 55, "Si": 15}, "structure": {"method": "A learned potential's quench, relaxed in r²SCAN by VASP.", "cubic_cell_side_angstrom": 10.216, "positions_angstrom": {"Co": [[7.03, 0.55, 8.22], [6.15, 6.29, 4.69], [3.36, 4.62, 6.68], [8.33, 7.46, 1.42], [5.52, 4.53, 6.37], [2.47, 5.04, 0.06], [2.46, 1.8, 3.68], [3.98, 7.29, 0.19], [2.7, 6.37, 2.1], [8.5, 5.69, 9.87], [4.41, 3.26, 0.33], [7.82, 4.73, 5.65], [1.71, 4.1, 4.6], [2.67, 8.55, 6.55], [4.73, 7.3, 2.98], [1.68, 7.93, 0.05], [6.29, 6.35, 9.91], [7.88, 9.78, 2.14], [9.02, 6.68, 7.65], [9.5, 8.28, 3.31], [6.77, 5.95, 2.12], [3.2, 8.97, 8.75], [0.21, 6.57, 1.26], [0.87, 8.35, 8.01], [5.3, 4.61, 3.32], [8.59, 6.14, 3.53], [4.56, 5.11, 8.89], [1.96, 6.33, 6.01]], "Ni": [[3.05, 0.32, 5.5], [0.66, 2.19, 8.36], [10.0, 9.41, 1.03], [3.78, 1.45, 1.72], [1.58, 0.21, 9.66], [8.85, 9.11, 7.1], [0.44, 1.69, 4.77], [0.81, 0.13, 6.68], [8.32, 7.34, 5.45], [0.81, 6.38, 3.78], [6.66, 6.44, 7.09], [8.39, 2.21, 4.66], [4.09, 1.08, 9.47], [10.04, 5.55, 5.88], [2.08, 2.56, 0.41], [1.55, 0.5, 1.86], [6.98, 8.25, 3.63], [9.49, 0.2, 8.92], [6.9, 4.54, 8.47], [4.89, 9.77, 7.22], [4.7, 5.34, 1.2], [0.19, 4.01, 10.13], [6.63, 0.63, 5.83], [9.02, 1.37, 6.86], [9.38, 7.96, 9.56], [7.2, 8.21, 8.55], [3.3, 9.67, 3.09], [6.35, 1.28, 0.42], [1.12, 9.72, 4.21], [5.45, 10.02, 2.27], [7.17, 2.75, 7.02], [6.74, 3.93, 0.63], [2.74, 7.78, 4.3], [1.32, 4.5, 7.78], [3.52, 5.57, 4.32], [4.72, 1.12, 4.19], [6.16, 2.89, 4.85], [4.38, 6.9, 6.19], [5.42, 9.38, 9.7], [2.73, 6.58, 8.25], [9.68, 4.1, 3.99], [3.14, 3.1, 8.52], [4.68, 2.02, 6.79], [8.75, 9.93, 4.87], [8.94, 4.54, 1.67], [8.27, 2.46, 9.41], [6.13, 8.09, 1.28], [3.14, 3.78, 2.45], [9.14, 4.21, 7.94], [2.18, 2.48, 6.31], [8.24, 2.13, 1.87], [4.88, 8.96, 4.82], [5.78, 2.5, 2.4], [0.48, 2.6, 2.34], [0.34, 8.03, 5.67]], "Si": [[0.57, 6.12, 9.11], [1.06, 4.69, 2.21], [1.48, 8.34, 2.39], [7.49, 3.9, 3.27], [10.12, 1.63, 0.36], [2.73, 0.82, 7.72], [3.46, 9.57, 0.79], [7.75, 9.68, 10.18], [9.68, 0.63, 2.98], [6.92, 0.87, 3.62], [4.97, 7.58, 8.27], [6.66, 8.62, 6.21], [5.78, 2.6, 8.81], [10.16, 3.28, 6.22], [3.91, 3.23, 4.8]]}}, "density": {"method": "The volume that VASP's r²SCAN gave after the learned potential's quench.", "known_error": "Against 31 measured amorphous metals it was 3% high on average, and its root-mean-square error in a change was 9%.", "g_per_cm3": 8.25}}